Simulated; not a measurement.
{"formula": "Zr3V4Fe2", "space_group": "P-1", "property": "magnetic moments under pressure", "method": {"name": "r²SCAN, from cells of slightly less and more volume with the shape and atoms relaxed, at 0 K", "program": "dft", "known_error": "In our tests of r²SCAN on three strongly magnetic metals, the net moment's fall with pressure was within 12% of the measured one in two of them, but three times too small in YFe₂, and in 29 crystals whose d ln m/d ln V was 1 or more, another meta-GGA found no magnetic order in half, and typically differed by a factor of two in the rest."}, "notes": ["The remaining notes are on the crystal's structure and ground state.", "r²SCAN puts the magnetic metals Cr, Fe and Co too low in energy beside many of their compounds, so one that has been made can seem unstable, most of all where that element is among its competing phases.", "r²SCAN can give a metal moments that are too large, or that the real one lacks, and can choose the wrong order."], "structure": {"cell": {"a": 5.081, "b": 5.1, "c": 12.701, "alpha": 89.01, "beta": 88.48, "gamma": 61.15}, "sites": [["Zr", "2i", 0.0029, 0.4949, 0.1232], ["Zr", "2i", 0.3324, 0.8336, 0.5424], ["Zr", "2i", 0.3336, 0.8388, 0.7929], ["V", "1a", 0, 0, 0], ["V", "1g", 0, 0.5, 0.5], ["V", "2i", 0.1685, 0.1633, 0.3324], ["V", "2i", 0.3316, 0.3372, 0.6675], ["V", "2i", 0.3357, 0.8265, 0.1657], ["Fe", "1d", 0.5, 0, 0], ["Fe", "1e", 0.5, 0.5, 0], ["Fe", "2i", 0.1674, 0.6637, 0.3323]], "relaxed_in": "r²SCAN", "starting_structure": "a calculated one from the Materials Project"}, "values": {"log_moment_slope_with_log_volume": 3.88, "hydrostatic_bulk_modulus_GPa": 121}, "ground_state": {"method": "r²SCAN", "program": "dft", "energy_above_hull_meV_per_atom": 1, "magnetic_order": "ferrimagnetic"}, "notes_on_the_results": {"notes": ["With 2% less and more volume (steps of 0.02 in ln V), and the shape and atoms relaxed, in the same magnetic order, the pressure changes by +2.52 and −2.30 GPa, which is a bulk modulus of 121 GPa. Each 1% of volume changes a by 0.37%, b by 0.35% and c by 0.31%, and the angles too.", "The integral of the spin density's size, which is 0.98 μB per atom, changes by −7.85% when squeezed and by +7.68% when stretched, so d ln m/d ln V is 3.88. The net moment changes by −0.034 and +0.001 μB per formula unit."]}, "run_times": {"this_property": ["r²SCAN relaxation in a fixed cell, 9 runs (18 atoms, 320 k-points, spin-polarised): from 3.7 min to 8.3 min (both of those: 3 steps) on 16 vCPUs, summing to 46 min."]}}